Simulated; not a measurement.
{"formula": "Pd3PtAu6", "space_group": "P2_1/m", "property": "plasma frequency and Fermi velocity", "method": {"name": "r²SCAN", "program": "The DFT code and BoltzTraP2 26.3.1", "known_error": "In our tests on 28 metals, its plasma frequencies missed the measured ones by 13% in the median and were mostly too high, most of all in the magnets Fe and FeSn, at 1.7 and 2.6 times the measured."}, "notes": ["The sums over the Fermi surface are at 300 K, without spin–orbit coupling. The plasma frequency is Drude's, unscreened. All electrons are taken to have one mean free path λ, which isn't calculated. Correlations that make electrons heavier are left out."], "caution": "Some of these results are doubtful; see the notes after them.", "values": {"plasma_frequency_eV": 5.7, "rms_fermi_velocity_1e5_m_per_s": 7.34, "resistivity_times_mean_free_path_1e-16_ohm_m2": 12.0, "lowest_plasma_frequency_eV": 5.6, "highest_plasma_frequency_eV": 5.79, "resistivity_times_mean_free_path_along_best_axis_1e-16_ohm_m2": 11.6, "resistivity_times_mean_free_path_along_worst_axis_1e-16_ohm_m2": 12.6}, "structure": {"cell": {"a": 5.705, "b": 4.046, "c": 14.251, "beta": 90.35}, "sites": [["Pd", "2e", 0.1267, 0.25, 0.2496], ["Pd", "2e", 0.1307, 0.25, 0.8518], ["Pd", "2e", 0.6284, 0.25, 0.4497], ["Pt", "2e", 0.6203, 0.25, 0.0484], ["Au", "2e", 0.1203, 0.25, 0.0511], ["Au", "2e", 0.1205, 0.25, 0.6527], ["Au", "2e", 0.1302, 0.25, 0.4503], ["Au", "2e", 0.6197, 0.25, 0.6487], ["Au", "2e", 0.6295, 0.25, 0.2474], ["Au", "2e", 0.6293, 0.25, 0.8503]], "relaxed_in": "r²SCAN", "starting_structure": "a calculated one from the Alexandria database"}, "ground_state": {"method": "r²SCAN", "program": "dft", "energy_above_hull_meV_per_atom": 29, "magnetic_order": "none"}, "notes_on_the_results": {"notes": ["The plasma frequency is 5.79 eV at 11° from the normal to the bc plane, 5.70 at 11° from c and 5.60 along b, with a root mean square of 5.70. On their own k-mesh, these sums have 0.38 states per eV and atom at the Fermi level.", "The resistivity times λ is 11.6 × 10⁻¹⁶ Ω m² along b, 11.9 at 24° from the normal to the bc plane and 12.6 at 2° from [10−1], with a harmonic mean of 12.0.", "A check of the slopes at some points suggests that the interpolation makes the plasma frequency about 4% too low."]}, "run_times": {"this_property": ["r²SCAN single point with band energies, 38 runs (20 atoms, 140 k-points): from 48 s (bands at 72 k-points) to 2.8 min (bands at 490 k-points) on 16 vCPUs, summing to 60 min.", "BoltzTraP2, band interpolation and Boltzmann transport, 4 runs (20 atoms, 15 bands): from 6 s (476 irreducible k-points) to 10 s (72 irreducible k-points) on 4 vCPUs (AMD EPYC), summing to 34 s.", "BoltzTraP2, band interpolation and Boltzmann transport, 2 runs (20 atoms, 15 bands): 31 s (3,432 irreducible k-points) and 3.3 min (9,800 irreducible k-points) on 32 vCPUs (AMD EPYC).", "Together these used 18 vCPU-hours."]}}